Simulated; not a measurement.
{"formula": "SrMn4O8", "space_group": "C2/m", "property": "quasiparticle band gap", "method": {"name": "G₀W₀ from r²SCAN, without phonons or spin–orbit coupling, but for the values that name the coupling", "program": "VASP 6.6.1", "known_error": "In our tests on 16 magnetic insulators of 3d metals, G₀W₀ from r²SCAN missed the measured gap, mostly an optical one, by 0.35 eV on average and by 1.1 at worst, and was usually too narrow."}, "notes": ["The d orbitals of Mn are filled as in the ground state, but neither r²SCAN nor G₀W₀ has a U.", "The least direct gap is taken within one spin.", "VASP gives the quasiparticle levels, in the ground state's magnetic order, and our own scripts extrapolate them in k-points and basis and interpolate them between k-points.", "Coordinates of k are in the reciprocal axes of the conventional cell.", "The remaining notes are on the crystal's structure and ground state.", "r²SCAN+U can choose the wrong magnetic order, or give one to a crystal that really has none."], "caution": "Some of these results are doubtful; see the notes after them.", "structure": {"cell": {"a": 10.613, "b": 5.684, "c": 7.637, "beta": 128.12}, "sites": [["Sr", "2a", 0, 0, 0], ["Mn", "4h", 0, 0.2515, 0.5], ["Mn", "4i", 0.2589, 0, 0.5158], ["O", "4i", 0.0269, 0, 0.3559], ["O", "4i", 0.4806, 0, 0.6529], ["O", "8j", 0.2309, 0.2414, 0.3192]], "relaxed_in": "r²SCAN+U (U = 1.7 eV on Mn)", "starting_structure": "a calculated one from the Alexandria database"}, "values": {"band_gap_eV": 2.47, "gap_type": "indirect", "valence_top_at": "Γ", "conduction_bottom_at": "zone-boundary point k = (1, 0, 0)", "least_direct_gap_eV": 2.86, "least_direct_gap_at": "near k = (0, 0.33, 0.5)", "numerical_error_eV": 0.09, "band_gap_with_spin_orbit_eV": 2.46, "band_gap_in_r²SCAN_eV": 1.0, "distance_between_the_two_spins'_valence_tops_eV": 1.93, "distance_between_the_two_spins'_conduction_bottoms_eV": 0.15, "quasiparticle_weight_at_valence_top": 0.71, "quasiparticle_weight_at_conduction_bottom": 0.71}, "ground_state": {"method": "r²SCAN+U", "program": "our DFT code", "energy_above_hull_meV_per_atom": 28, "band_gap_eV": 1.22, "magnetic_order": "ferromagnetic", "kind_of_order_is_decided_in_this_method": false}, "notes_on_the_results": {"notes": ["Both edges belong to the majority spin.", "The valence top of the majority spin lies 1.93 eV above the other spin's, and the conduction bottom of the majority spin lies 0.15 eV below the other spin's. The two bottoms lie 0.63 eV apart in r²SCAN+U and 0.01 eV apart in r²SCAN.", "By their charge within the atoms' spheres, the states at the top are 47% Mn d and 43% O p, and those at the bottom 57% Mn d and 21% O p. Those at the other spin's bottom are 80% Mn d. In these runs r²SCAN's own gap is 1.00 eV. The electrons' permittivity ε∞, in the RPA on r²SCAN's orbitals, is 4.1 on the finest mesh. The quasiparticles' weights Z are 0.71 at the top and 0.71 at the bottom.", "Convergence: meshes of 4 and 8 k-points, with the screening and the empty bands cut off at 100 eV, put the two edge states 2.47 eV apart. Extrapolating the mesh changes that by +0.04 eV, and extrapolating the basis by −0.03 eV. These steps are numerical, and only their sum is G₀W₀'s gap. The basis's effect was found on a coarse mesh, with cutoffs of up to 320 eV, and carried to these states by a fit on their orbitals. The gap's numerical error is about ±0.09 eV, mostly from the k-mesh. The error of the conduction bottoms' distance is about ±0.07 eV.", "With spin–orbit coupling and the spins along c, the gap is 2.46 eV and the two spins' conduction bottoms lie 0.15 eV apart. The shifts are those of like states in PBEsol+U, at the edges' k-points and others near them in energy. They are found in a fixed potential, so any reordering of the d orbitals is left out. Self-consistent r²SCAN+U was tried first, but didn't finish, or didn't reach this state or find its like levels.", "The remaining notes are on the crystal's structure and ground state.", "The magnetic order is undecided, since the lowest states are too close to rank with confidence.", "The gap depends on the order: in r²SCAN+U and on the same k-points, another state, with opposed spins and no net moment, has a gap that is 0.09 eV wider."]}, "run_times": {"this_property": ["VASP, G₀W₀@r²SCAN quasiparticle energies with ground states in r²SCAN+U and r²SCAN, 3 runs (13 atoms, 464 bands, 100 eV screening cutoff, spin-polarised): from 3.0 min (3 k-points) to 13 min (2×2×2 k-mesh) on 16 vCPUs (AMD EPYC), summing to 19 min.", "VASP, G₀W₀@r²SCAN quasiparticle energies with ground states in r²SCAN+U and r²SCAN, 2 runs (13 atoms, 3 k-points, spin-polarised): 18 min (1,792 bands, 260 eV screening cutoff) and 42 min (2,400 bands, 320 eV screening cutoff) on 32 vCPUs (AMD EPYC).", "VASP, r²SCAN+U band energies with and without spin–orbit coupling, including ground states in r²SCAN+U and r²SCAN, with its SCF unconverged (13 atoms, 3 k-points, spin-polarised): 19 min on 16 vCPUs (AMD EPYC).", "VASP, PBEsol+U band energies with and without spin–orbit coupling, including ground states in r²SCAN+U, r²SCAN and PBEsol+U (13 atoms, 3 k-points, spin-polarised): 3.6 min on 16 vCPUs (AMD EPYC).", "Together these used 43 vCPU-hours."]}}